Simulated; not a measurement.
{"formula": "BaLa2Cr2TiO9", "space_group": "Cmmm", "property": "infrared spectrum", "method": {"name": "r²SCAN+U (U = 1 eV on Cr and 1.4 eV on Ti), from the harmonic vibrations at Γ and the Born charges, with those charges from Berry phases, and with the electronic permittivity in HSE06", "program": "dft", "known_error": "In our tests of r²SCAN on 200 measured infrared and Raman lines of 41 crystals, half of the frequencies were within 1.6% and nine in ten within 7%, soft ones worst, but no intensity was compared with a measurement; none of those tests was on a magnet."}, "notes": ["In our tests HSE06's electronic permittivity was 5% below the measured one in MnO, and 7 to 25% below PBEsol+U's in four oxides.", "By symmetry, the optical modes are 5Ag + 5B1g + B2g + 4B3g, seen in Raman spectra alone; 7B1u + 9B2u + 9B3u, seen in infrared spectra alone; and 2Au, seen in neither.", "Only a few kinds of bond are examined in naming a mode's motion, so it may also stretch others.", "The lines are at their harmonic, transverse frequencies. Stability away from Γ wasn't calculated. Intensities are areas, averaged over directions and for a mole of the formula as it's written. A relative one has the largest as 100, and is null where symmetry forbids the line. Brackets give the direction of the field that is absorbed. Only the main shares of the kinetic energy are given.", "The remaining notes are on the crystal's structure and ground state.", "In our tests on oxides, the gap in r²SCAN with a U missed measured ones by 0.5 eV on average, and was about as often too wide as too narrow.", "r²SCAN+U can choose the wrong magnetic order, or give one to a crystal that really has none."], "caution": "Some of these results are doubtful; see the notes after them.", "values": {"infrared_active_lines": 25, "strongest_line_cm-1": 337, "its_intensity_km_per_mol": 2727, "total_intensity_km_per_mol": 19532, "highest_polar_longitudinal_frequency_cm-1": 756, "lines": [{"frequency_cm-1": 50, "symmetry": "B3u (∥ a)", "relative_intensity": 17, "raman_active": false, "kinetic_energy": "O 86%"}, {"frequency_cm-1": 65, "symmetry": "B3g", "relative_intensity": null, "raman_active": true, "kinetic_energy": "La 100%"}, {"frequency_cm-1": 73, "symmetry": "B3u (∥ a)", "relative_intensity": 8, "raman_active": false, "kinetic_energy": "La 55%, Ba 19%"}, {"frequency_cm-1": 74, "symmetry": "B1u (∥ c)", "relative_intensity": 19, "raman_active": false, "kinetic_energy": "La 57%, Ba 28%"}, {"frequency_cm-1": 86, "symmetry": "B1g", "relative_intensity": null, "raman_active": true, "kinetic_energy": "La 93%"}, {"frequency_cm-1": 99, "symmetry": "B2u (∥ b)", "relative_intensity": 36, "raman_active": false, "kinetic_energy": "La 53%, Ba 23%, O 19%"}, {"frequency_cm-1": 127, "symmetry": "B1u (∥ c)", "relative_intensity": 44, "raman_active": false, "kinetic_energy": "Ba 44%, O 32%, Cr 20%"}, {"frequency_cm-1": 135, "symmetry": "B2u (∥ b)", "relative_intensity": 21, "raman_active": false, "kinetic_energy": "Ba 54%, O 26%"}, {"frequency_cm-1": 143, "symmetry": "Ag", "relative_intensity": null, "raman_active": true, "kinetic_energy": "La 96%"}, {"frequency_cm-1": 143, "symmetry": "B3u (∥ a)", "relative_intensity": 17, "raman_active": false, "kinetic_energy": "Ba 48%, O 40%"}, {"frequency_cm-1": 178, "symmetry": "B1g", "relative_intensity": null, "raman_active": true, "kinetic_energy": "O 89%"}, {"frequency_cm-1": 187, "symmetry": "B1u (∥ c)", "relative_intensity": 8, "raman_active": false, "kinetic_energy": "Ti 77%"}, {"frequency_cm-1": 228, "symmetry": "B1g", "relative_intensity": null, "raman_active": true, "kinetic_energy": "O 81%, Cr 17%"}, {"frequency_cm-1": 230, "symmetry": "B3g", "relative_intensity": null, "raman_active": true, "kinetic_energy": "Cr 61%, O 39%"}, {"frequency_cm-1": 239, "symmetry": "B2u (∥ b)", "relative_intensity": 7, "raman_active": false, "kinetic_energy": "O 75%, Ti 16%"}, {"frequency_cm-1": 240, "symmetry": "B3u (∥ a)", "relative_intensity": 0, "raman_active": false, "kinetic_energy": "O 79%, Ti 16%"}, {"frequency_cm-1": 241, "symmetry": "B1u (∥ c)", "relative_intensity": 38, "raman_active": false, "kinetic_energy": "O 85%"}, {"frequency_cm-1": 262, "symmetry": "Au", "relative_intensity": null, "raman_active": false, "kinetic_energy": "O 100%"}, {"frequency_cm-1": 283, "symmetry": "B2u (∥ b)", "relative_intensity": 0, "raman_active": false, "kinetic_energy": "O 79%"}, {"frequency_cm-1": 283, "symmetry": "Ag", "relative_intensity": null, "raman_active": true, "kinetic_energy": "O 50%, Cr 49%"}, {"frequency_cm-1": 287, "symmetry": "Au", "relative_intensity": null, "raman_active": false, "kinetic_energy": "O 100%"}, {"frequency_cm-1": 289, "symmetry": "B3u (∥ a)", "relative_intensity": 0, "raman_active": false, "kinetic_energy": "O 82%"}, {"frequency_cm-1": 309, "symmetry": "B2g", "relative_intensity": null, "raman_active": true, "kinetic_energy": "O 100%"}, {"frequency_cm-1": 337, "symmetry": "B2u (∥ b)", "relative_intensity": 100, "raman_active": false, "kinetic_energy": "O 45%, Ti 27%, Cr 25%"}, {"frequency_cm-1": 346, "symmetry": "B3g", "relative_intensity": null, "raman_active": true, "kinetic_energy": "O 74%, Cr 25%"}, {"frequency_cm-1": 348, "symmetry": "B1u (∥ c)", "relative_intensity": 62, "raman_active": false, "kinetic_energy": "O 52%, Cr 46%"}, {"frequency_cm-1": 353, "symmetry": "B3u (∥ a)", "relative_intensity": 97, "raman_active": false, "kinetic_energy": "O 50%, Cr 42%"}, {"frequency_cm-1": 381, "symmetry": "B2u (∥ b)", "relative_intensity": 5, "raman_active": false, "kinetic_energy": "O 75%"}, {"frequency_cm-1": 385, "symmetry": "Ag", "relative_intensity": null, "raman_active": true, "kinetic_energy": "O 71%, Cr 27%"}, {"frequency_cm-1": 400, "symmetry": "B1g", "relative_intensity": null, "raman_active": true, "kinetic_energy": "Cr 68%, O 27%"}, {"frequency_cm-1": 411, "symmetry": "B3u (∥ a)", "relative_intensity": 11, "raman_active": false, "kinetic_energy": "Ti 45%, O 37%"}, {"frequency_cm-1": 481, "symmetry": "Ag", "relative_intensity": null, "raman_active": true, "kinetic_energy": "O 82%, Cr 17%"}, {"frequency_cm-1": 489, "symmetry": "B2u (∥ b)", "relative_intensity": 3, "raman_active": false, "kinetic_energy": "O 73%, Ti 20%"}, {"frequency_cm-1": 523, "symmetry": "B1u (∥ c)", "relative_intensity": 13, "raman_active": false, "kinetic_energy": "O 99%", "motion": "stretches Ti–O"}, {"frequency_cm-1": 541, "symmetry": "B3u (∥ a)", "relative_intensity": 60, "raman_active": false, "kinetic_energy": "O 97%", "motion": "stretches Ti–O and Cr–O"}, {"frequency_cm-1": 571, "symmetry": "B2u (∥ b)", "relative_intensity": 75, "raman_active": false, "kinetic_energy": "O 94%", "motion": "stretches Cr–O"}, {"frequency_cm-1": 578, "symmetry": "B1g", "relative_intensity": null, "raman_active": true, "kinetic_energy": "O 97%", "motion": "stretches Cr–O and Ti–O"}, {"frequency_cm-1": 579, "symmetry": "B3g", "relative_intensity": null, "raman_active": true, "kinetic_energy": "O 86%", "motion": "stretches Cr–O"}, {"frequency_cm-1": 588, "symmetry": "B1u (∥ c)", "relative_intensity": 59, "raman_active": false, "kinetic_energy": "O 89%", "motion": "stretches Cr–O"}, {"frequency_cm-1": 625, "symmetry": "B3u (∥ a)", "relative_intensity": 17, "raman_active": false, "kinetic_energy": "O 94%", "motion": "stretches Cr–O"}, {"frequency_cm-1": 749, "symmetry": "Ag", "relative_intensity": null, "raman_active": true, "kinetic_energy": "O 97%", "motion": "stretches Cr–O and Ti–O"}, {"frequency_cm-1": 756, "symmetry": "B2u (∥ b)", "relative_intensity": 0, "raman_active": false, "kinetic_energy": "O 93%", "motion": "stretches Cr–O"}]}, "structure": {"cell": {"a": 5.571, "b": 16.546, "c": 3.916}, "sites": [["Ba", "2a", 0, 0, 0], ["La", "4i", 0, 0.329, 0], ["Cr", "4j", 0, 0.1672, 0.5], ["Ti", "2c", 0.5, 0, 0.5], ["O", "2b", 0.5, 0, 0], ["O", "4f", 0.25, 0.25, 0.5], ["O", "4i", 0, 0.1738, 0], ["O", "8q", 0.2375, 0.4135, 0.5]], "relaxed_in": "r²SCAN+U (U = 1 eV on Cr and 1.4 eV on Ti)", "starting_structure": "a calculated one from the Materials Project"}, "ground_state": {"method": "r²SCAN+U", "program": "dft", "energy_above_hull_meV_per_atom": 19, "magnetic_order": "antiferromagnetic"}, "notes_on_the_results": {"notes": ["The second strongest line, at 353 cm⁻¹, is 97% as strong as the strongest, so a small error could make them change places.", "The Born charges, as means over directions and each element's atoms, are 2.88 for Ba, 4.40 for La, 3.57 for Cr, 6.41 for Ti and −2.80 for O. A line's dipole needn't follow from the mean Born charges, since their principal values run from −5.16 to −1.97 for O."]}, "run_times": {"this_property": ["r²SCAN+U finite-difference Γ-point phonons with their ground state (30 atoms, 48 k-points, spin-polarised): 12 min on 16 vCPUs (AMD EPYC).", "r²SCAN+U single point with Berry-phase polarisation, 22 runs (30 atoms, 144 k-points, spin-polarised): 33 s to 2.6 min each on 16 vCPUs, summing to 31 min.", "HSE06 single point (30 atoms, 24 k-points, spin-polarised): 67 s on 16 vCPUs (AMD EPYC).", "HSE06 DFPT permittivity and Born charges with their ground state (30 atoms, 24 k-points, further k-points of its own for the field's response, spin-polarised): 12 min on 32 vCPUs (AMD EPYC).", "Together these used 18 vCPU-hours."]}}